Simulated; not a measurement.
{"formula": "RhPTe", "space_group": "Pbca", "property": "relaxed structure and formation energy", "method": {"name": "r²SCAN", "program": "dft", "known_error": "On compounds other than oxides and halides in our tests, it missed measured formation enthalpies by 0.06 eV per atom and volumes by 1.6% on average. Its competing phases and elements may have used any of our builds. Put on one zero, their energies agreed within 0.13 meV per atom in nine of ten, but about one magnetic run in fifty ended in another state."}, "notes": ["A learned potential took the relaxation's first steps, and DFT finished it. No distortion of lower symmetry was looked for, except any that an order of spins or orbitals brings, so the crystal may be unstable against one.", "The values with spin–orbit coupling rest on a further run, with no atom moved. All the others leave it out.", "The hull is built from a list of measured and predicted phases of these elements, in the same method. Most of those were relaxed by a learned potential and then loosely by DFT, which in a few left the potential's cell as it was.", "In our tests the cohesive energies of 22 transition metals missed by 0.4 eV per atom on average, and a compound carries its elements' errors in proportion.", "The formation energy is relative to fcc Rh, black P (measured enthalpies usually start from red P or else from white P, which lies higher) and trigonal Te."], "caution": "Some of these results are doubtful; see the notes after them.", "structure": {"cell": {"a": 6.067, "b": 6.173, "c": 12.196}, "sites": [["Rh", "8c", 0.0211, 0.1771, 0.1145], ["P", "8c", 0.1272, 0.6769, 0.5632], ["Te", "8c", 0.1165, 0.0725, 0.3258]], "relaxed_in": "r²SCAN", "before_relaxation": {"source": "a calculated one from the Alexandria database", "space_group": "Pbca", "cell": {"a": 6.093, "b": 6.196, "c": 12.251}, "sites": [["Rh", "8c", 0.0216, 0.1781, 0.1147], ["P", "8c", 0.1283, 0.6758, 0.563], ["Te", "8c", 0.1165, 0.0733, 0.3252]]}}, "values": {"formation_energy_eV_per_atom": -0.61, "energy_above_hull_meV_per_atom": 0, "cohesive_energy_eV_per_atom": 4.31, "band_gap_eV": 0.75, "gap_is_direct": false, "least_direct_gap_eV": 1.05, "density_g_per_cm3": 7.61, "volume_Å3_per_atom": 19.03, "magnetic_order": "none", "formation_energy_with_spin_orbit_eV_per_atom": -0.603, "band_gap_with_spin_orbit_eV": 0.74, "least_direct_gap_with_spin_orbit_eV": 1.03, "dimensions_of_bonding": 3, "is_polar": false, "nearest_neighbours_Å": {"Rh–P": 2.35, "P–Te": 2.53}, "neighbours": {"Rh": "3 P (1 at 2.35, 1 at 2.36 and 1 at 2.40 Å) and 3 Te (1 at 2.64, 1 at 2.68 and 1 at 2.72 Å) [RhP₃Te₃ octahedron, angles 82 to 98°]", "P": "3 Rh (1 at 2.35, 1 at 2.36 and 1 at 2.40 Å) and 1 Te at 2.53 Å", "Te": "1 P at 2.53 Å and 3 Rh (1 at 2.64, 1 at 2.68 and 1 at 2.72 Å)"}, "shortest_distances_of_other_pairs_Å": {"Rh–Rh": 3.56}, "lowest_mixture_of_other_formulas": [{"formula": "RhP2", "space_group": "P2_1/c", "share_of_atoms": 0.5, "formation_energy_eV_per_atom": -0.741, "structure_is_from": "the Materials Project"}, {"formula": "RhTe2", "space_group": "C2/m", "share_of_atoms": 0.5, "formation_energy_eV_per_atom": -0.469, "structure_is_by_analogy": true}], "energy_above_that_mixture_meV_per_atom": -5}, "notes_on_the_results": {"notes": ["Through its 3 P, Rh shares an edge with 1 Rh, and corners with 4 Rh (Rh–P–Rh 121 to 126°). That count leaves out Te.", "The RhTe₂ in the mixture lies 37 meV per atom below a measured form, which is in space group Pa-3 (COD 4124648).", "Learned potentials relaxed some other structures of this formula and put them higher, and DFT didn't calculate them, so one may still be lower. The nearest is in space group P2_13, and is estimated to lie about 20 meV per atom higher.", "The relaxed crystal is itself among the listed phases, one from Alexandria.", "No moments survive from a start with parallel spins.", "The band gap is indirect, from a point near k = (0, 0.36, 0.21) to Γ. The least direct gap lies at a point near k = (0, 0.33, 0.11). Here k is in the reciprocal axes of the conventional cell.", "Without spin–orbit coupling, a narrow gap in r²SCAN of a compound of Sb, Te, Hg or Tl can be too wide as well as too narrow."]}, "run_times": {"relaxation_and_ground_state": ["The learned potential PET-MAD, first guess at the structure, which DFT may not use (24 atoms): 25 s on 4 vCPUs (AMD EPYC).", "r²SCAN single point, 2 runs (24 atoms, 24 k-points): 19 s and 31 s (spin-polarised) on 4 vCPUs (AMD EPYC).", "r²SCAN single point, 2 runs (24 atoms): 13 s (100 k-points) and 15 s (128 k-points) on 16 vCPUs (AMD EPYC).", "r²SCAN relaxation (24 atoms, 48 k-points, 6 steps): 19 s on 16 vCPUs (AMD EPYC).", "r²SCAN single point with band energies, 4 runs (24 atoms, 48 k-points): from 15 s (bands at 34 k-points) to 31 s (bands at 87 k-points) on 16 vCPUs (AMD EPYC), summing to 81 s.", "r²SCAN+SOC single point with band energies (24 atoms, 24 k-points, bands at 16 k-points): 35 s on 16 vCPUs (AMD EPYC).", "Together these used 48 vCPU-minutes."]}}